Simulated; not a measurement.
{"title": "A matched pair for the selective deposition of HfO₂: Hf(OtBu)₄, with no inhibitor, on Cu(111) and on Ta₂O₅", "precursor": "Hf(OtBu)₄ [tetrakis(tert-butoxo)hafnium]", "series": ["Selective deposition: each precursor, with no inhibitor, on two surfaces. The first is bare Cu(111), and the second is amorphous Ta₂O₅ with 4.7 OH per nm²", "Selective deposition: Hf(OtBu)₄ [tetrakis(tert-butoxo)hafnium], with no inhibitor, on two surfaces. The first is bare Cu(111), and the second is each member in turn"], "method": "Plane-wave PAW DFT, on periodic slabs. Learned potentials quenched any glass and proposed the poses and paths, and r²SCAN+rVV10 refined the lowest, so it gives the structures, bond lengths and charges. The other functionals' energies are single points on those structures, with hybrids only where the slab has a gap. A lower pose or path may exist, and only a few sorts of first reaction were searched.", "known_errors": "Such calculations failed our test of whether they predict a measured selectivity. A kinetic rule, which we fixed beforehand, turned their energies into a call of growth on one surface, on the other, or with no selectivity. It was right for 22 of 50 published cases (44%), where always saying “no selectivity” is right for 25. Of the 25 selective cases it got 6 and had 3 backwards, and it called 9 of the other 25 selective. Where all the functionals agreed it was right for 19 of 38. On 24 further cases it got 11, as does that same guess. This tests the slabs, the energies and that rule together, and says nothing of any one energy's accuracy. The simpler comparisons of rates that are given here weren't tested themselves, and neither they nor the methods' agreement should be read as a forecast of whether or where a film grows. Each surface is one small, ideal patch, which is taken to stay as it is. A rate is that of the most reactive site that was found, however scarce, so a face with few such sites can seem as reactive as one with many. Steps, grain boundaries, dirt, later reactions, the precursor's decomposition in the gas and the growth of nuclei are left out, so a ratio of first steps' rates isn't a film's selectivity. This method's transition states missed our check against measurements: r²SCAN+rVV10 put 18 of 19, mostly of small molecules on silicon and metals, lower against the gas than experiments do, and was off by 0.38 eV on average (76% of their mean size, or 3.7 decades in a rate at 250 °C), and rev-vdW-DF2 by 0.30 eV (59%). A second check judged r²SCAN+rVV10's mean errors by pass marks that we fixed beforehand. Its measurements are mostly of small molecules, and its desorptions mostly of weakly bound ones, near 200 K. The 55 free-energy barriers to desorption from metals were 22% off, mostly too high, which passes, but is no better than guessing one value for all (rev-vdW-DF2 was 30% off, mostly too low, and misses). Without Au and Ag r²SCAN+rVV10's error is 32%, which would miss. The 31 on bare oxides and graphite were 18% off, which passes (rev-vdW-DF2 was 29% off, and misses). The 20 prefactors of desorption were 1.5 decades off, mostly too high, which only just passes, but is no better than guessing one value for all. The 16 free-energy barriers to a first reaction on metals were 26% off, mostly too low, which misses (rev-vdW-DF2 was 26% off, mostly too low, and misses). The 14 free-energy barriers to a layer's decomposition on metals were 51% off, mostly too high, which misses, and is no better than guessing one value for all (rev-vdW-DF2 was 50% off, and misses). The worst was four times too high, in a perfect layer that left its fragments no free site, and 3 more layers gave no value. The 10 chances that a precursor reacts at a collision were 4.2 decades off, too high in 8, which misses, and is no better than guessing one value for all (rev-vdW-DF2 was 4.0 decades off, too high in 8, and misses). About half of those references are our estimates from the dose that saturates a face, whereas the calculation is for its best site. The 12 chances that H₂ or CH₄ reacts at a collision with a metal were 1.6 decades off, too high in 12, which passes (rev-vdW-DF2 was 1.0 decades off, too high in 10, and passes). The 43 full layers' densities were 27% off, which misses. On metals the outcome was right for 42 of 43 molecules that react on heating, and 18 of 27 that leave whole, which misses. Another 5 of its slowest cases hadn't ended. No rate was checked for a precursor of Mo, Ru or Hf, on a native oxide, or for any precursor on a layer. The Ta₂O₅ slab isn't in its lowest form. The values here count from the slab as it was prepared, unless they say otherwise.", "definitions": "Energies are electronic ones, in eV, with no zero-point term. A binding energy, a top and a reaction energy count from the surface and the molecule apart, and are negative where they lie lower. A reaction's top is its highest saddle, or what stands in for one, and its products may lie higher still. Its barrier is that top above the whole molecule's bound state, as it's given. No barrier was searched between that state and the gas or a path's start, so the desorption barrier is taken as the binding's size. A reaction's values are those of the site where its path was followed, and its product may lie lower at another. A table of the fastest reaction's rates takes each method's own fastest at each temperature. A star marks what is bound to the surface, and ·H a molecule or ligand that has taken up a hydrogen.", "rates": {"about": "Rates are by transition-state theory, from each named method's energies on r²SCAN+rVV10's structures, with a value for each temperature. The spread is the range of the methods' logarithms. rev-vdW-DF2 and optB88-vdW are close kin, so their agreement shows little. Gases are ideal, with their translation, rigid rotation, symmetry number and spin. Calculated vibrations are r²SCAN+rVV10's harmonic ones, of the whole molecule and of the surface's light atoms that it engages. A small imaginary one counts as real, and any under 50 cm⁻¹ is raised to that. Estimated vibrations come from a rule of ours, which turns a gas's rigid motions into soft vibrations and is fitted to calculated ones, so their prefactors are only typical ones. On 919 calculated states, most of them outside that fit, it misses the free energy's thermal part by 12% on average (about 13-fold in a rate at 280 °C), and by far more with bulky ligands, so it's shifted to match a like calculated state where there is one. Every site is taken to cover 0.2 nm², to match the calculated one, to ignore its neighbours and to trap each molecule that strikes it while it's empty. Desorption follows from that by detailed balance. “At once” marks a constant over kT/h, about 10¹³ s⁻¹, where this theory fails and no spread is given. A reaction's rate is how fast an unreacted site is converted for good, if that were its only reaction. A product can fall back until its by-product leaves, or until a further step uses it up, which is assumed to take a second. Only the time that a site spends unreacted is counted, so a rate can exceed that step's. An H atom that splits off an arriving molecule on a metal is assumed not to return. The rate includes the wait for a molecule, so it can't exceed the collisions, and methods that all reach that limit may still differ on the barrier. Tunnelling, other conformers and a weakly bound molecule's free gliding are left out, so the spread isn't the whole error. These are single steps on an ideal face, and not rates of growth.", "celsius": [150, 250, 350], "pressures_Pa": {"precursor": 10}}, "surfaces": {"Cu(111)": {"is": "bare Cu(111)", "work_function_eV": {"r²SCAN+rVV10": 4.94}}, "Ta₂O₅": {"is": "amorphous Ta₂O₅ with 4.7 OH per nm²", "note": "This is one patch of 1.3 nm² of one glass, whose sites differ from each other and from other patches'.", "slab's_band_edges_from_the_vacuum_eV": {"r²SCAN+rVV10": {"highest_filled": -6.63, "lowest_empty": -2.87}, "HSE06-D3(BJ)": {"highest_filled": -7.41, "lowest_empty": -2.54}}}}, "precursor_on_the_clean_surfaces": {"Cu(111)": {"cell": "1.48 nm², 108 atoms before the gas, 3×3 k-points and 540 eV", "whole_molecule": {"held_by": "4 bonds between its Hf and the face's Cu and 2 bonds between its O and the face's Cu", "shortest_distances_Å": {"its Hf to the face's Cu": 2.94, "its O to the face's Cu": 2.05}, "its_most_stretched_bond": "Hf–O, by 10%", "bader_charge_of_the_bound_molecule_e": -0.1, "binding_energy_eV": {"r²SCAN+rVV10": -1.62, "rev-vdW-DF2": -0.87, "optB88-vdW": -1.29, "spread": "0.75 eV (46%)"}, "vibrations": "calculated", "desorption": {"log10_prefactor_per_second_at_250_C": 22.0, "log10_rate_constant_per_second": {"r²SCAN+rVV10": [2.8, 6.5, 8.9], "rev-vdW-DF2": [11.7, "at once", "at once"], "optB88-vdW": [6.7, 9.7, 11.6], "spread": [8.9, null, null]}}}, "fastest_reaction_by_r²SCAN+rVV10_at_250_C": {"equation": "Hf(OtBu)₄ → Hf(OtBu)₃* + OtBu*", "doubts": ["Some of these results are doubtful; see the notes after them."], "sort": "scission of its Hf–OtBu bond", "lengths_at_its_top_Å": {"Hf–O, parting": 3.09}, "bader_charge_of_the_gas's_atoms_at_its_end_e": -0.12, "barrier_eV": {"r²SCAN+rVV10": 0.59, "rev-vdW-DF2": 0.52, "optB88-vdW": 0.53, "spread": "0.07 eV (12%)"}, "top_eV": {"r²SCAN+rVV10": -1.03, "rev-vdW-DF2": -0.35, "optB88-vdW": -0.76, "spread": "0.68 eV (66%)"}, "reaction_energy_eV": {"r²SCAN+rVV10": -1.97, "rev-vdW-DF2": -1.26, "optB88-vdW": -1.66, "spread": "0.71 eV (36%)"}, "vibrations": "calculated", "log10_prefactor_per_second_at_250_C": 13.8, "notes_on_the_results": {"doubts": ["By r²SCAN+rVV10 at 250 °C its product mostly falls back, so its rate rests on the assumed further step, and would be higher if that is quicker, as when its parts move apart on the metal or one of them desorbs.", "On its path the molecule comes near its periodic image, so the values include that contact.", "Its reaction energy is that of a lower form of the product, to which no way was calculated."]}}, "log10_rate_of_the_fastest_reaction_per_site_per_second": {"r²SCAN+rVV10": [4.1, 3.0, 0.1], "rev-vdW-DF2": [-1.0, -3.8, -5.7], "optB88-vdW": [3.6, 0.0, -2.5], "spread": [5.1, 6.8, 5.8]}, "other_reactions": [{"equation": "Hf(OtBu)₄ → C₁₆H₃₅HfO₄* + H*, by C–H scission", "doubts": ["Some of these results are doubtful; see the notes after them."], "r²SCAN+rVV10": {"top_eV": -0.35, "reaction_energy_eV": -1.03}, "notes_on_the_results": {"doubts": ["Its reaction energy is that of a lower form of the product, to which no way was calculated."]}}]}, "Ta₂O₅": {"cell": "1.27 nm², 102 atoms before the gas, 1×1 k-points and 540 eV", "doubts": ["Some of these results are doubtful; see the notes after them."], "whole_molecule": {"held_by": "1 bond between its O and the face's Ta and 1 bond between its Hf and the face's O", "shortest_distances_Å": {"its O to the face's Ta": 2.03, "its Hf to the face's O": 2.12}, "its_most_stretched_bond": "Hf–O, by 20%", "bader_charge_of_the_bound_molecule_e": 0.14, "binding_energy_eV": {"r²SCAN+rVV10": -2.42, "rev-vdW-DF2": -2.02, "optB88-vdW": -2.67, "HSE06-D3(BJ)": -2.51, "ωB97M-V": -2.58, "spread": "0.65 eV (27%)"}, "vibrations": "calculated", "desorption": {"log10_prefactor_per_second_at_250_C": 22.0, "log10_rate_constant_per_second": {"r²SCAN+rVV10": [-5.4, -0.2, 3.4], "rev-vdW-DF2": [-0.7, 3.7, 6.6], "optB88-vdW": [-8.5, -2.6, 1.3], "HSE06-D3(BJ)": [-6.5, -1.0, 2.7], "ωB97M-V": [-7.4, -1.7, 2.1], "spread": [7.8, 6.3, 5.3]}}}, "fastest_reaction_by_r²SCAN+rVV10_at_250_C": {"equation": "O–H* + Hf(OtBu)₄ → O–Hf(OtBu)₃* + tBuOH", "doubts": ["Some of these results are doubtful; see the notes after them."], "sort": "exchange of its OtBu with the face's O–H", "lengths_at_its_top_Å": {"O–H, parting": 1.16, "H–O, forming": 1.29, "Hf–O, forming": 2.08}, "barrier_eV": {"r²SCAN+rVV10": 0.19, "rev-vdW-DF2": 0.16, "optB88-vdW": 0.22, "HSE06-D3(BJ)": 0.2, "ωB97M-V": 0.3, "spread": "0.14 eV (74%)"}, "top_eV": {"r²SCAN+rVV10": -2.23, "rev-vdW-DF2": -1.86, "optB88-vdW": -2.45, "HSE06-D3(BJ)": -2.3, "ωB97M-V": -2.28, "spread": "0.59 eV (26%)"}, "reaction_energy_with_the_by_product_in_the_gas_eV": {"r²SCAN+rVV10": -1.32, "rev-vdW-DF2": -1.13, "optB88-vdW": -1.53, "HSE06-D3(BJ)": -1.55, "ωB97M-V": -1.35, "spread": "0.42 eV (32%)"}, "desorption_barrier_of_the_by_product_eV": {"r²SCAN+rVV10": 1.01, "rev-vdW-DF2": 0.82, "optB88-vdW": 1.03, "HSE06-D3(BJ)": 0.88, "ωB97M-V": 1.09, "spread": "0.27 eV (27%)"}, "vibrations": "calculated", "log10_prefactor_per_second_at_250_C": 11.8, "notes_on_the_results": {"doubts": ["Another proposed path, which might be lower, came to nothing in DFT.", "On its path the molecule comes near its periodic image, so the values include that contact."]}}, "log10_rate_of_the_fastest_reaction_per_site_per_second": {"r²SCAN+rVV10": [4.1, 4.0, 4.0], "rev-vdW-DF2": [4.1, 4.0, 4.0], "optB88-vdW": [4.1, 4.0, 4.0], "HSE06-D3(BJ)": [4.1, 4.0, 4.0], "ωB97M-V": [4.0, 4.0, 4.0], "spread": [0.1, 0.0, 0.0]}, "other_reactions": [{"equation": "Hf(OtBu)₄ → Hf(OtBu)₃* + OtBu*", "doubts": ["Some of these results are doubtful; see the notes after them."], "r²SCAN+rVV10": {"top_eV": -1.76, "reaction_energy_eV": -2.15}, "notes_on_the_results": {"doubts": ["At 250 °C its product mostly falls back.", "On its path the molecule comes near its periodic image, so the values include that contact."]}}], "notes_on_the_results": {"doubts": ["The bound molecule comes within 2.8 Å of its periodic image, so its energy includes that contact."]}}}, "comparison": {"about": "These are calculated steps on ideal slabs, and no forecast of whether or where a film grows, even where the methods agree. A rule that we built on such steps called 22 of 50 published cases of selective deposition rightly (44%), where always saying “no selectivity” gets 25. What follows comes from the same states as the rates above. The precursor's uptake is how often an empty site gains it for at least a second. Where the bound molecule stays that long, every collision is assumed to count, less any that a calculated saddle before that state turns back. Otherwise it's the collisions times the chance of its likeliest reaction that leaves its central atom there. It has a range where a product can fall back or carry that atom off, or where the whole molecule, if it ignored its neighbours, would fill most sites but leaves within a second, as the further step that uses that state up takes a second or no time. Where r²SCAN+rVV10 has a by-product leave within that second, its calculated exit is the further step, and gives no range.", "log10_of_the_precursor's_uptake_on_Cu(111)_over_that_on_Ta₂O₅": {"r²SCAN+rVV10": [0.0, -1.0, "-3.9 to -0.2"], "rev-vdW-DF2": [-5.1, "-7.8 to -4.9", "-9.7 to -5.4"], "optB88-vdW": [-0.5, "-4.0 to -1.0", "-6.5 to -2.1"], "spread": [5.1, 6.8, 5.8]}, "at_250_C": "By r²SCAN+rVV10, on Cu(111) the precursor is taken up by reacting (Hf(OtBu)₄ → Hf(OtBu)₃* + OtBu*), at about 10^3 s⁻¹. On Ta₂O₅ the precursor binds by 2.4 eV and stays, and is assumed to be taken up at every collision, which is an upper limit, as any barrier on its way in is left out. Its calculated uptake is at least tenfold faster on Ta₂O₅ by all 3 methods. It's over 1 s⁻¹ on both by r²SCAN+rVV10 and optB88-vdW."}, "run_times": {"about": "Measured hours of all the calculations that this pair draws on, most of which other records share. A card is a GPU.", "programs": ["dft", "dft", "PET-MAD-S 1.6.0", "dft-python", "simple-dftd3 1.7"], "r²SCAN+rVV10": {"core_hours": 2693.5}, "rev-vdW-DF2": {"core_hours": 99.39}, "optB88-vdW": {"core_hours": 136.91}, "HSE06-D3(BJ)": {"core_hours": 38.77, "card_hours": 0.01}, "ωB97M-V": {"core_hours": 184.71, "card_hours": 0.02}, "searches, and other runs": {"core_hours": 343.73, "card_hours": 0.12}}}